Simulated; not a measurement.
{"formula": "SrNiIrB2", "space_group": "I-4m2", "property": "Bader charges", "method": {"name": "r²SCAN, with Bader's analysis of the density", "program": "our DFT code", "known_error": "In our tests on over 100 crystals, our DFT code's and VASP's mean charges of an element differed by 0.01 e in the median, and by about 0.3 e at most, in perchlorates, where our DFT code's match a calculation with all the electrons."}, "notes": ["A Bader charge is not an oxidation state: in a salt it's usually smaller, and in an alloy it also counts how the atoms share the space.", "Our own script averages the atoms' charges, and gives any maximum of the density on a bond between two like atoms of a non-metal or metalloid to those atoms.", "Electrons between the atoms, as in an electride, count as an atom's unless the density has a maximum there.", "The values leave out spin–orbit coupling."], "structure": {"cell": {"a": 3.688, "c": 10.97}, "sites": [["Sr", "2a", 0, 0, 0], ["Ni", "2c", 0, 0.5, 0.25], ["Ir", "2d", 0, 0.5, 0.75], ["B", "4e", 0, 0, 0.3356]], "relaxed_in": "r²SCAN", "starting_structure": "a calculated one from the Alexandria database"}, "values": {"mean_charges_e": {"Sr": 1.4, "Ni": 0.03, "Ir": -0.88, "B": -0.28}, "mean_basin_volumes_Å3": {"Sr": 18.1, "Ni": 11.9, "Ir": 19.7, "B": 12.4}}, "ground_state": {"method": "r²SCAN", "program": "our DFT code", "energy_above_hull_meV_per_atom": 83, "magnetic_order": "none"}, "run_times": {"this_property": ["Our DFT code, r²SCAN single point with Bader charges (5 atoms, 1,200 k-points): 25 s on 4 vCPUs (Intel Xeon)."]}}